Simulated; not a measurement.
{"formula": "LiAlSi2O6", "space_group": "C2/c", "property": "electric field gradients and quadrupole couplings", "method": {"name": "r²SCAN", "program": "dft", "known_error": "In our tests on 74 crystals, 83 quadrupole couplings of various elements lay typically 10% from the measured ones, and within 25% four times in five, though small ones can be far off."}, "notes": ["The gradients are for atoms at rest. Vzz is the tensor's principal value of largest size. A coupling is the size of eQVzz/h, for the isotope's tabulated quadrupole moment Q (Stone, IAEA, INDC(NDS)-0833, 2021). A site's number counts its element's sites in the structure's order.", "The remaining notes are on the crystal's structure and ground state.", "The gap in r²SCAN is typically 20 to 30% too narrow, by our tests."], "caution": "Some of these results are doubtful; see the notes after them.", "structure": {"cell": {"a": 9.495, "b": 8.388, "c": 5.221, "beta": 110.42}, "sites": [["Li", "4e", 0, 0.2284, 0.25], ["Al", "4e", 0, 0.5929, 0.25], ["Si", "8f", 0.2061, 0.0937, 0.7416], ["O", "8f", 0.1095, 0.4171, 0.1416], ["O", "8f", 0.1348, 0.2673, 0.6997], ["O", "8f", 0.1441, 0.0158, 0.4367]], "relaxed_in": "r²SCAN", "starting_structure": "a measured one from the Crystallography Open Database"}, "values": {"sites": {"Li": {"Vzz_1e21_V_per_m2": -0.081, "asymmetry": 0.94, "isotope": "7Li", "quadrupole_coupling_size_MHz": 0.078, "highest_NQR_line_MHz": 0.045}, "Al": {"Vzz_1e21_V_per_m2": 0.76, "asymmetry": 0.95, "Vzz_axis": "towards a neighbouring O", "isotope": "27Al", "quadrupole_coupling_size_MHz": 2.69, "highest_NQR_line_MHz": 0.717}, "Si": {"Vzz_1e21_V_per_m2": -2.77, "asymmetry": 0.29}, "O1": {"Vzz_1e21_V_per_m2": 5.11, "asymmetry": 0.93, "isotope": "17O", "quadrupole_coupling_size_MHz": 3.17, "highest_NQR_line_MHz": 0.847}, "O2": {"Vzz_1e21_V_per_m2": 6.66, "asymmetry": 0.11, "isotope": "17O", "quadrupole_coupling_size_MHz": 4.12, "highest_NQR_line_MHz": 1.23}, "O3": {"Vzz_1e21_V_per_m2": 8.11, "asymmetry": 0.33, "isotope": "17O", "quadrupole_coupling_size_MHz": 5.02, "highest_NQR_line_MHz": 1.48}}}, "ground_state": {"method": "r²SCAN", "program": "dft", "energy_above_hull_meV_per_atom": 7, "magnetic_order": "none"}, "notes_on_the_results": {"notes": ["By Löwdin's projections, Al's p orbital along the axis of Vzz holds 0.41 electrons, and the two across it 0.42 each on average. These counts move charge from anions to cations, so they compare only between sites with like neighbours, and to about 0.03 electron. In our tests an imbalance of under 0.2 electron followed the gradient poorly.", "Where the asymmetry is near 1, Vzz's sign and axis say little."]}, "run_times": {"this_property": ["r²SCAN single point with electric field gradients (20 atoms, 224 k-points): 6 s on 16 vCPUs (AMD EPYC).", "r²SCAN single point (20 atoms, 224 k-points): 9 s on 16 vCPUs (AMD EPYC).", "Together these used 4.0 vCPU-minutes."]}}